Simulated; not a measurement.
{"formula": "K2PbNpO6", "space_group": "Fm-3m", "property": "relaxed structure and formation energy", "method": {"name": "r²SCAN", "program": "dft", "known_error": "On compounds of Pa to Cm in our tests, with or without rVV10, it missed over 50 measured formation enthalpies by 0.07 to 0.08 eV per atom and 147 volumes by 2.2% on average."}, "notes": ["A learned potential took the relaxation's first steps, and DFT finished it. No distortion of lower symmetry was looked for, except any that an order of spins or orbitals brings, so the crystal may be unstable against one.", "The values with spin–orbit coupling rest on a further run, with no atom moved and the spins started along c. All the others leave it out. With Pa to Cm we haven't tested the coupling's effect on the formation energy against measurement, and it can differ much between functionals and between programs.", "The hull is built from a list of measured and predicted phases of these elements, in the same method. Most of those were relaxed by a learned potential and then loosely by DFT, which in a few left the potential's cell as it was.", "In our tests the cohesive energies of Th to Cm missed by up to 1 eV per atom.", "Without spin–orbit coupling, which lowers free atoms of Tl, Pb, Bi and Po, the cohesive energy is too high.", "The formation energy is relative to bcc K, fcc Pb, α-Np and O₂ molecules.", "Our list of phases has no other structure of this formula, so none was compared.", "A partly filled 5f shell has several states in r²SCAN, and a calculation can end in one that is up to 0.1 eV per atom above the lowest, with another gap and another ranking of the magnetic orders.", "The moments on neptunium are the spins alone, without the orbital moment, which opposes the spin and is usually as large or larger. The real moments on neptunium, and their order, may be quite different, or they may vanish.", "Neptunium has no stable isotope, so this crystal is radioactive.", "Its gap is called direct or indirect in the zone of the magnetic cell, which is twice as large as the crystal's primitive cell and folds its bands. r²SCAN puts the filled 5f levels of neptunium too high and the empty ones too low, so the real gap may be much wider than r²SCAN's, as it was by 1.5 to 2 eV in our tests of three dioxides.", "With spin–orbit coupling a gap in r²SCAN is usually too narrow, so it needn't be nearer the real one than the gap without.", "r²SCAN can choose the wrong magnetic order, or give one to a crystal that really has none."], "values": {"formation_energy_eV_per_atom": -2.191, "energy_above_hull_meV_per_atom": 4, "cohesive_energy_eV_per_atom": 4.78, "band_gap_eV": 1.38, "gap_is_direct": true, "least_direct_gap_eV": 1.38, "density_g_per_cm3": 6.82, "volume_Å3_per_atom": 15.05, "magnetic_order": "antiferromagnetic", "kind_of_order_is_decided_in_this_method": true, "net_moment_μB_per_formula_unit": 0.0, "formation_energy_with_spin_orbit_eV_per_atom": -2.192, "band_gap_with_spin_orbit_eV": 1.27, "dimensions_of_bonding": 3, "is_polar": false, "nearest_neighbours_Å": {"Np–O": 2.05, "Pb–O": 2.17, "K–O": 2.99}, "neighbours": {"K": "12 O at 2.99 Å [KO₁₂ cuboctahedron]", "Pb": "6 O at 2.17 Å [PbO₆ octahedron]", "Np": "6 O at 2.05 Å [NpO₆ octahedron]", "O": "1 Np at 2.05 Å, 1 Pb at 2.17 Å and 4 K at 2.99 Å"}, "shortest_distances_of_other_pairs_Å": {"K–Pb": 3.66, "K–Np": 3.66}, "lowest_mixture_of_other_formulas": [{"formula": "K2NpO4", "space_group": "I4/mmm", "share_of_atoms": 0.7, "formation_energy_eV_per_atom": -2.722, "structure_is_from": "the Materials Project"}, {"formula": "PbO2", "space_group": "P4_2/mnm", "share_of_atoms": 0.3, "formation_energy_eV_per_atom": -0.964, "structure_is_from": "the Materials Project"}], "energy_above_that_mixture_meV_per_atom": 4}, "structure": {"cell": {"a": 8.445}, "sites": [["K", "8c", 0.25, 0.25, 0.25], ["Pb", "4a", 0, 0, 0], ["Np", "4b", 0.5, 0.5, 0.5], ["O", "24e", 0.2569, 0, 0]], "relaxed_in": "r²SCAN", "before_relaxation": {"source": "a calculated one from the Alexandria database", "space_group": "Fm-3m", "cell": {"a": 8.556}, "sites": [["K", "8c", 0.25, 0.25, 0.25], ["Pb", "4a", 0, 0, 0], ["Np", "4b", 0.5, 0.5, 0.5], ["O", "24e", 0.2585, 0, 0]]}}, "notes_on_the_results": {"notes": ["Through its 6 O, Pb shares corners with 6 Np. Through its 6 O, Np shares corners with 6 Pb. That count leaves out K."]}, "run_times": {"relaxation_and_ground_state": ["The learned potential PET-OMat, first guess at the structure, which DFT may not use (10 atoms): 15 s on 4 vCPUs (Intel Xeon).", "r²SCAN single point, 8 runs: from 4 s (10 atoms, 4×4×4 k-mesh, light settings) to 28 s (20 atoms, 32 k-points, spin-polarised, light settings) on 4 vCPUs (Intel Xeon), summing to 2.1 min.", "r²SCAN single point, 3 runs (20 atoms, spin-polarised): from 11 s (32 k-points, light settings) to 23 s (216 k-points) on 16 vCPUs (Intel Xeon), summing to 47 s.", "r²SCAN relaxation (10 atoms, 5×5×5 k-mesh, spin-polarised, 4 steps): 47 s on 4 vCPUs (Intel Xeon).", "r²SCAN single point with band energies, 3 runs (20 atoms, 216 k-points, spin-polarised): from 33 s (bands at 49 k-points) to 62 s (bands at 66 k-points) on 16 vCPUs (Intel Xeon), summing to 2.4 min.", "r²SCAN single point with band energies (20 atoms, 36 k-points, bands at 12 k-points, spin-polarised): 33 s on 4 vCPUs (Intel Xeon).", "r²SCAN+SOC single point with band energies, 2 runs (20 atoms, 36 k-points): 96 s (bands at 12 k-points) and 4.9 min (with a search for the band edges over many further k-points) on 16 vCPUs (Intel Xeon).", "Together these used 2.8 vCPU-hours."]}}